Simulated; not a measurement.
{"material": "amorphous SiO₂/largely crystalline HfO₂ with an oxide layer of 75% Sr and 25% Ta", "family": "dipole layers between amorphous silica and largely crystalline hafnia", "design": {"dopant": "Sr", "codopant": "Ta", "share": 25}, "added_cations_1e14_per_cm2": {"Sr": 5.44, "Ta": 1.81}, "method": "Learned potentials made this structure. NEP89 quenched the two films, and PET-MAD relaxed them, and then, with every mass set to 25 u, melted the middle of the stack at 5000 K, held it at 3200 K for 4.5 ps, cooled it to 1400 K in 9 ps and then to 100 K, and relaxed it. r²SCAN at 500 eV (PAW, Γ point, dipole correction) then relaxed it for up to 12 steps, towards 0.12 eV/Å. Atoms tagged 0 stayed where the potentials put them, and those tagged 2 moved as one body. The undoped stacks' and crystalline oxides' values were calculated beforehand in the DFT code, with the same PAW files. A threshold shift is the vacuum step of a blank, which is the same stack with a layer of HfO₂, less this stack's.", "check_against_measurements": "This method missed its check: for six elements, differences between mean shifts were 0.32 V off, where 0.25 was allowed and predicting no change gives 0.44. That supports a large change's direction, and not its size. The other quantities are unchecked. Measured with Sr alone, in other stacks: the most negative of five caps of unknown dose (Kirsch et al., Applied Physics Letters, 2008), whose shifts were 0.25 to 0.6 V in size (Sivasubramani et al., VLSI Symposium 2007).", "limits": "There is no silicon channel, gate metal or fixed charge, and the layer was put at the interface by hand. The potentials have no explicit long-range electrostatics. PET-MAD's energies favour large dipoles more than r²SCAN's do, so it probably exaggerates differences between layers. The slab's free faces can set its gap. The melt's height is fixed by an assumed volume for each oxide, which the added thickness mostly repeats.", "note": "This is one small glass. Its step scatters from glass to glass by 0.6 to 1.2 V, depending on the layer, so only the mean of many is a prediction. A state's shares are as the DFT code divides it among the atoms, and another division would give other shares.", "zero_of_the_shifts": "The blank only adds HfO₂ to HfO₂, which should shift nothing, yet its vacuum step lies 0.26 ± 0.05 V from that of the stack with no layer, for an unknown cause. So the zero of these shifts is unsure by about that much, and those from the blank were mostly more negative than the measured ones.", "threshold_shift_of_all_cells_V": {"mean": -0.908, "standard_error": 0.078, "cells": 128, "mean_from_the_stack_with_no_layer": -0.643}, "r2SCAN": {"vacuum_step_hafnia_less_silica_eV": -1.411, "slab_gap_eV": 3.71, "highest_filled_state_shares": {"O": 0.94, "Si": 0.04, "Hf": 0.0, "Sr": 0.02, "Ta": 0.0}, "lowest_empty_state_shares": {"O": 0.4, "Si": 0.01, "Hf": 0.12, "Sr": 0.02, "Ta": 0.44}, "threshold_shift_V": 0.072, "largest_force_left_eV_per_angstrom": 0.063, "dopants": {"Sr": {"effective_coordination_number": 5.9, "oxygen_bond_angstrom": 2.533, "share_of_its_oxygens_on_Si": 0.59, "share_of_its_oxygens_on_Hf": 0.48}, "Ta": {"effective_coordination_number": 5.38, "oxygen_bond_angstrom": 1.969, "share_of_its_oxygens_on_Si": 0.55, "share_of_its_oxygens_on_Hf": 0.45}}, "Si_O_Si_bridges": 41, "oxygens_on_one_Si": 14, "O_O_bonds": 0}, "structure_from_the_learned_potentials": {"cell_angstrom": [10.5, 10.5, 29.0], "elements": "O Si O O O O Si O O O Si O O O Si O O Si O Si O Si O O O Si O Si Si O Si Si O O O O Si O O O O O Si O O O O O Si Si Si Si O O O O O O O O Si O O Si Si Si O O Si O Si O Hf O O O Hf Hf Hf O O O Hf Hf O O O Hf Hf O O Hf O O O O Hf O O Hf Hf Hf O O O O O O Hf O Hf O O O O O Hf O Hf Hf O Hf O Hf O O O O O O Hf O Hf O O O O O Hf Hf O O O O Sr O Ta O O Sr O O O Sr O Ta Sr O O Sr Sr O O", "tags": "1010111101100101101110101000101111011100001000010010101001000001011011002222222111221221121211111221122211222111212121212121212122112212121112111111111111111111111", "positions_angstrom": [[3.171, 2.123, 15.777], [9.276, 6.598, 8.862], [1.759, 10.229, 11.293], [2.996, 5.014, 5.144], [9.109, 2.945, 10.2], [9.747, 0.109, 12.455], [7.353, 7.596, 15.669], [8.332, 1.805, 14.024], [1.563, 6.036, 6.876], [8.832, 6.247, 10.384], [0.72, 9.972, 12.644], [9.256, 2.443, 7.429], [2.486, 1.594, 8.869], [4.742, 4.157, 15.175], [8.118, 1.306, 7.318], [7.663, 1.082, 11.372], [4.833, 3.988, 12.12], [5.619, 5.34, 8.416], [3.517, 1.748, 11.279], [2.265, 1.13, 10.421], [7.251, 6.06, 16.04], [3.418, 9.474, 7.399], [2.482, 3.616, 12.97], [8.483, 7.932, 8.343], [4.552, 1.961, 13.679], [4.455, 5.193, 5.847], [5.246, 6.572, 5.485], [1.819, 4.564, 6.212], [4.691, 2.56, 15.21], [4.248, 5.209, 7.505], [3.81, 2.766, 12.488], [0.202, 3.287, 10.268], [1.099, 5.642, 13.726], [9.118, 6.29, 13.186], [0.328, 7.123, 8.808], [5.032, 8.508, 12.336], [8.292, 0.741, 12.826], [0.609, 4.513, 11.265], [0.644, 3.569, 8.716], [4.739, 2.2, 7.562], [10.146, 8.079, 6.434], [4.772, 8.794, 6.823], [6.498, 8.678, 12.9], [6.522, 4.073, 7.896], [7.016, 1.912, 6.284], [3.622, 9.763, 9.001], [6.17, 6.789, 7.943], [6.576, 3.168, 10.412], [5.922, 2.996, 6.805], [5.887, 7.631, 6.57], [7.724, 2.079, 10.127], [8.675, 8.676, 6.918], [1.371, 0.32, 13.925], [8.685, 10.321, 6.966], [0.941, 1.988, 10.827], [0.257, 4.085, 6.109], [2.465, 3.141, 6.733], [8.846, 8.129, 15.272], [2.119, 8.528, 7.252], [7.323, 1.287, 8.733], [10.026, 3.853, 7.562], [3.101, 0.407, 6.666], [5.366, 3.873, 5.545], [6.006, 4.447, 11.132], [0.922, 7.451, 7.314], [8.211, 6.483, 11.875], [6.99, 5.356, 12.047], [9.201, 5.213, 7.963], [1.74, 5.021, 12.35], [5.37, 5.41, 9.991], [3.167, 1.871, 7.414], [7.318, 8.254, 6.08], [9.765, 2.28, 22.326], [8.41, 9.284, 23.786], [3.16, 5.78, 23.796], [8.41, 5.779, 23.788], [9.778, 5.779, 22.319], [7.109, 4.027, 23.425], [9.778, 9.281, 22.317], [9.484, 2.291, 20.07], [6.846, 0.54, 18.158], [7.015, 9.106, 19.764], [1.863, 7.529, 23.426], [7.115, 7.53, 23.417], [1.662, 5.808, 19.853], [8.352, 0.544, 21.836], [5.96, 2.282, 23.854], [2.907, 4.044, 19.65], [5.555, 9.391, 18.435], [3.102, 4.022, 21.845], [4.134, 7.902, 18.08], [1.855, 0.532, 23.433], [1.445, 4.137, 18.05], [4.224, 2.252, 20.209], [6.939, 2.291, 19.975], [9.516, 5.728, 20.123], [2.778, 8.164, 16.446], [0.708, 2.28, 23.856], [5.631, 4.028, 22.041], [5.562, 2.265, 18.392], [8.001, 4.055, 19.591], [4.526, 5.78, 22.324], [0.382, 4.027, 22.043], [5.97, 5.785, 23.846], [2.838, 6.032, 11.82], [1.738, 2.058, 19.499], [3.114, 7.532, 21.842], [5.63, 0.534, 22.041], [4.514, 2.281, 22.333], [4.291, 0.49, 18.247], [2.997, 0.491, 19.778], [4.117, 3.726, 18.124], [5.971, 9.278, 23.847], [4.319, 9.275, 20.214], [5.641, 7.532, 22.03], [9.477, 7.596, 18.254], [7.108, 0.533, 23.425], [6.89, 3.709, 17.89], [4.525, 9.282, 22.325], [0.239, 9.218, 18.543], [3.151, 2.283, 23.814], [2.93, 7.443, 19.75], [8.352, 4.021, 21.837], [0.198, 2.399, 18.263], [0.718, 5.784, 23.85], [9.606, 0.484, 18.181], [3.159, 9.283, 23.798], [3.478, 6.552, 15.706], [0.382, 0.534, 22.042], [3.101, 0.544, 21.847], [8.174, 7.436, 19.793], [4.146, 5.777, 20.119], [1.857, 4.027, 23.432], [8.402, 2.282, 23.805], [10.446, 5.868, 16.076], [0.392, 7.531, 22.033], [1.046, 8.273, 15.464], [8.365, 7.532, 21.832], [8.187, 0.586, 19.721], [0.209, 5.801, 18.35], [9.525, 9.351, 20.214], [0.718, 9.277, 23.849], [6.666, 8.56, 16.836], [1.538, 7.503, 18.048], [8.277, 4.006, 15.7], [7.563, 7.958, 11.891], [1.992, 0.641, 15.68], [6.424, 7.824, 14.325], [5.792, 1.892, 16.168], [7.672, 0.268, 15.852], [3.419, 9.858, 15.6], [9.437, 4.047, 18.071], [1.743, 9.321, 19.886], [3.27, 8.225, 10.748], [0.564, 8.398, 12.946], [10.427, 7.09, 14.524], [5.353, 5.674, 17.478], [7.218, 10.078, 13.379], [1.597, 10.225, 17.367], [2.152, 4.406, 15.672], [4.647, 6.161, 13.625], [7.021, 5.894, 19.462], [0.603, 1.961, 16.322]]}, "structure_after_r2SCAN": {"cell_angstrom": [10.5, 10.5, 29.0], "elements": "O Si O O O O Si O O O Si O O O Si O O Si O Si O Si O O O Si O Si Si O Si Si O O O O Si O O O O O Si O O O O O Si Si Si Si O O O O O O O O Si O O Si Si Si O O Si O Si O Hf O O O Hf Hf Hf O O O Hf Hf O O O Hf Hf O O Hf O O O O Hf O O Hf Hf Hf O O O O O O Hf O Hf O O O O O Hf O Hf Hf O Hf O Hf O O O O O O Hf O Hf O O O O O Hf Hf O O O O Sr O Ta O O Sr O O O Sr O Ta Sr O O Sr Sr O O", "tags": "1010111101100101101110101000101111011100001000010010101001000001011011002222222111221221121211111221122211222111212121212121212122112212121112111111111111111111111", "positions_angstrom": [[3.232, 1.84, 15.617], [9.276, 6.598, 8.862], [1.739, 10.098, 11.178], [2.996, 5.014, 5.144], [9.11, 2.896, 10.189], [9.747, -0.185, 12.392], [7.364, 7.309, 15.482], [8.424, 1.579, 13.948], [1.563, 6.036, 6.876], [8.845, 6.182, 10.356], [0.777, 9.819, 12.553], [9.256, 2.443, 7.429], [2.486, 1.594, 8.869], [4.764, 3.933, 15.04], [8.118, 1.306, 7.318], [7.731, 0.958, 11.311], [4.836, 3.89, 12.042], [5.619, 5.34, 8.416], [3.51, 1.623, 11.21], [2.254, 1.019, 10.364], [7.256, 5.755, 15.739], [3.418, 9.474, 7.399], [2.504, 3.512, 12.869], [8.483, 7.932, 8.343], [4.602, 1.793, 13.515], [4.455, 5.193, 5.847], [5.246, 6.572, 5.485], [1.819, 4.564, 6.212], [4.739, 2.333, 15.057], [4.248, 5.209, 7.505], [3.829, 2.651, 12.39], [0.206, 3.194, 10.242], [1.128, 5.558, 13.596], [9.169, 6.26, 13.102], [0.328, 7.123, 8.808], [4.973, 8.411, 12.259], [8.328, 0.533, 12.744], [0.589, 4.412, 11.235], [0.644, 3.569, 8.716], [4.739, 2.2, 7.562], [10.146, 8.079, 6.434], [4.772, 8.794, 6.823], [6.446, 8.555, 12.8], [6.522, 4.073, 7.896], [7.016, 1.912, 6.284], [3.622, 9.763, 9.001], [6.17, 6.789, 7.943], [6.586, 3.077, 10.406], [5.922, 2.996, 6.805], [5.887, 7.631, 6.57], [7.748, 2.018, 10.127], [8.675, 8.676, 6.918], [1.449, 0.195, 13.77], [8.685, 10.321, 6.966], [0.915, 1.867, 10.78], [0.257, 4.085, 6.109], [2.465, 3.141, 6.733], [8.835, 7.931, 15.134], [2.119, 8.528, 7.252], [7.323, 1.287, 8.733], [10.026, 3.853, 7.562], [3.101, 0.407, 6.666], [5.366, 3.873, 5.545], [6.035, 4.368, 11.1], [0.922, 7.451, 7.314], [8.211, 6.405, 11.831], [7.033, 5.236, 12.038], [9.201, 5.213, 7.963], [1.765, 4.925, 12.24], [5.416, 5.384, 9.995], [3.167, 1.871, 7.414], [7.318, 8.254, 6.08], [9.774, 1.948, 22.03], [8.419, 8.952, 23.49], [3.169, 5.448, 23.5], [8.419, 5.448, 23.492], [9.787, 5.447, 22.023], [7.118, 3.696, 23.129], [9.787, 8.949, 22.022], [9.506, 1.963, 19.78], [6.858, 0.221, 17.909], [7.025, 8.806, 19.541], [1.872, 7.198, 23.13], [7.124, 7.199, 23.122], [1.676, 5.48, 19.593], [8.361, 0.212, 21.54], [5.969, 1.95, 23.558], [2.918, 3.709, 19.376], [5.562, 9.085, 18.212], [3.111, 3.69, 21.549], [4.146, 7.585, 17.803], [1.864, 0.2, 23.137], [1.458, 3.817, 17.783], [4.239, 1.919, 19.918], [6.968, 1.975, 19.727], [9.518, 5.406, 19.846], [2.766, 7.88, 16.258], [0.717, 1.948, 23.56], [5.64, 3.696, 21.745], [5.574, 1.95, 18.178], [8.027, 3.75, 19.323], [4.535, 5.448, 22.028], [0.391, 3.696, 21.747], [5.979, 5.453, 23.55], [2.865, 5.9, 11.662], [1.745, 1.812, 19.319], [3.123, 7.2, 21.546], [5.639, 0.202, 21.746], [4.522, 1.95, 22.037], [4.336, 0.19, 17.98], [2.941, 0.154, 19.431], [4.134, 3.41, 17.858], [5.98, 8.947, 23.552], [4.308, 8.957, 19.922], [5.65, 7.2, 21.734], [9.506, 7.282, 17.996], [7.118, 0.201, 23.129], [6.889, 3.421, 17.666], [4.534, 8.95, 22.03], [0.275, 8.918, 18.268], [3.16, 1.951, 23.518], [2.944, 7.118, 19.49], [8.362, 3.689, 21.541], [0.231, 2.095, 18.032], [0.728, 5.452, 23.554], [9.594, 0.158, 17.866], [3.168, 8.951, 23.502], [3.325, 6.292, 15.419], [0.391, 0.203, 21.746], [3.11, 0.212, 21.551], [8.182, 7.136, 19.502], [4.171, 5.461, 19.828], [1.866, 3.695, 23.136], [8.411, 1.95, 23.509], [10.579, 5.748, 15.914], [0.401, 7.199, 21.737], [0.896, 8.354, 15.542], [8.374, 7.2, 21.536], [8.202, 0.262, 19.443], [0.228, 5.498, 18.102], [9.545, 9.038, 19.911], [0.727, 8.946, 23.553], [6.707, 8.19, 16.709], [1.568, 7.212, 17.84], [8.081, 3.58, 15.477], [7.502, 7.846, 11.777], [2.04, 0.384, 15.561], [6.407, 7.646, 14.186], [5.89, 1.655, 15.937], [7.88, -0.073, 15.743], [3.428, 9.565, 15.449], [9.454, 3.733, 17.784], [1.725, 8.964, 19.686], [3.246, 8.121, 10.67], [0.752, 8.241, 12.913], [10.487, 7.0, 14.428], [5.374, 5.367, 17.263], [7.198, 9.929, 13.284], [1.755, 10.173, 17.437], [2.106, 4.106, 15.426], [4.642, 6.0, 13.481], [7.04, 5.59, 19.19], [0.605, 1.656, 16.084]]}, "run_times": ["melt and quench of 2 cells with the learned potential PET-MAD, 64 runs (163 atoms): 2,571 to 5,003 s each on 4 vCPUs (AMD EPYC, Intel Xeon).", "r²SCAN relaxation, 128 runs (163 atoms): 130 to 856 s each on 16 vCPUs (AMD EPYC, Intel Xeon).", "HSE06 single point, 4 runs (163 atoms): 419 to 709 s each on 16 vCPUs (AMD EPYC, Intel Xeon)."]}